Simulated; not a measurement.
{"formula": "SiSCl", "space_group": "P-1", "property": "effective masses", "method": {"name": "r²SCAN+rVV10 without spin–orbit coupling or phonons, as the bare bands' conductivity masses, averaged over each edge's carriers at 300 K", "program": "The DFT code and BoltzTraP2 26.3.1", "known_error": "In our tests against HSE06 with spin–orbit coupling, r²SCAN's mean masses were 8% off for the electrons of 12 semiconductors and 13% off for the holes of nine, which were mostly too light."}, "notes": ["A carrier's mass is the harmonic mean over directions.", "The distance to the next band is the least at one k-point, among the states within 0.1 eV of the edge.", "Coordinates of k are in the reciprocal axes of the conventional cell.", "The remaining notes are on the crystal's structure and ground state.", "The gap in r²SCAN+rVV10 is typically 20 to 30% too narrow, by our tests."], "values": {"electron_mass_mₑ": 0.66, "electron_masses_by_direction_mₑ": {"at 4° from a": 0.29, "at 5° from c": 1.1, "at 4° from the normal to the ac plane": 5.3}, "electron_density_of_states_mass_mₑ": 1.1, "effective_density_of_conduction_states_at_300_K_per_cm3": 2.8e+19, "conduction_bottom_at": "zone-boundary point k = (0, 0.5, 0)", "distance_to_the_next_conduction_band_eV": 0.94, "hole_mass_mₑ": 0.92, "hole_masses_by_direction_mₑ": {"at 4° from a": 0.38, "at 17° from [1−1−1]": 2.0, "at 12° from [01−1]": 6.6}, "hole_density_of_states_mass_mₑ": 1.7, "effective_density_of_valence_states_at_300_K_per_cm3": 5.8e+19, "valence_top_at": "zone-boundary point k = (0.5, 0.5, 0)", "distance_to_the_next_valence_band_eV": 1.1}, "structure": {"cell": {"a": 4.53, "b": 6.275, "c": 6.008, "alpha": 74.28, "beta": 82.98, "gamma": 73.12}, "sites": [["Si", "2i", 0.2337, 0.4405, 0.0913], ["S", "2i", 0.3913, 0.725, 0.11], ["Cl", "2i", 0.1658, 0.2301, 0.4075]], "relaxed_in": "r²SCAN+rVV10", "starting_structure": "a calculated one from the Alexandria database"}, "ground_state": {"method": "r²SCAN+rVV10", "program": "dft", "energy_above_hull_meV_per_atom": 45, "magnetic_order": "none"}, "run_times": {"this_property": ["r²SCAN+rVV10 single point with band energies, 5 runs (6 atoms, 72 k-points): from 5 s (bands at 263 k-points) to 11 s (bands at 320 k-points) on 16 vCPUs (Intel Xeon), summing to 38 s.", "BoltzTraP2, band interpolation and Boltzmann transport (6 atoms, 2 bands, 679 irreducible k-points): 7 s on 4 vCPUs (AMD EPYC).", "Together these used 11 vCPU-minutes."]}}